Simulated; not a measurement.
{"formula": "Cd3Ga2Te6", "space_group": "C2", "property": "spin–orbit splittings at the band edges", "method": {"name": "r²SCAN with spin–orbit coupling", "program": "dft", "known_error": "In our tests on 11 semiconductors with no atom heavier than tellurium, r²SCAN's split-off energies were typically 5% under the measured ones (in Carrier and Wei, arXiv:cond-mat/0403409), while its gaps are usually too narrow, and its spin splittings have had only one test against measurement (Sakano et al., arXiv:1205.3005)."}, "notes": ["The bands, and so the gap, were made self-consistent with spin–orbit coupling, with no atom moved.", "Coordinates of k are in the reciprocal axes of the conventional cell.", "The remaining notes are on the crystal's structure and ground state.", "Without spin–orbit coupling, a narrow gap in r²SCAN+rVV10 of a compound of Sb, Te, Hg or Tl can be too wide as well as too narrow.", "With spin–orbit coupling a gap in r²SCAN+rVV10 is usually too narrow, so it needn't be nearer the real one than the gap without."], "structure": {"cell": {"a": 14.082, "b": 6.208, "c": 8.802, "beta": 110.24}, "sites": [["Cd", "2a", 0, 0, 0], ["Cd", "4c", 0.158, 0.4632, 0.8122], ["Ga", "4c", 0.1691, 0.4585, 0.3437], ["Te", "4c", 0.014, 0.2037, 0.2889], ["Te", "4c", 0.1576, 0.7447, 0.5612], ["Te", "4c", 0.1677, 0.6994, 0.0926]], "relaxed_in": "r²SCAN+rVV10", "starting_structure": "a calculated one from the Alexandria database"}, "values": {"r²SCAN_gap_without_the_coupling_eV": 1.17, "r²SCAN_gap_with_the_coupling_eV": 0.93, "valence_top_at": "near k = (0.08, 0, 0)", "conduction_bottom_at": "Γ", "valence_split_off_energy_eV": 0.77, "valence_spin_splitting_meV": 22, "valence_spin_splitting_coefficient_α_eV_Å": 0.29, "conduction_spin_splitting_meV": 0, "conduction_spin_splitting_coefficient_α_eV_Å": 0.15}, "ground_state": {"method": "r²SCAN+rVV10", "program": "dft", "energy_above_hull_meV_per_atom": 18, "magnetic_order": "none"}, "notes_on_the_results": {"notes": ["Without the coupling, the valence edge at Γ has three levels within 188 meV. With it, the second pair of levels there lies 99 meV lower than the first, and the third 836 meV lower. That fits one threefold level which the crystal field has split, with a split-off energy of 771 meV, though the levels' orbitals weren't examined.", "Without the coupling, the conduction edge isn't a threefold level that lies clear of the other bands, so it gets no split-off energy.", "Spins at the valence edge: the band's two branches lie 22 meV apart. The edge lies 0.040 Å⁻¹ from Γ, where time reversal makes them meet, and 2.9 meV higher than the band there. Near Γ they part by 2αk, with a linear coefficient α of 0.29 eV Å roughly along [1 0 1] and next to nothing across it. The spins keep mostly to one axis, roughly along [3 0 1]. Their component along it makes up 100% of their squared length, with each direction of k weighted by its splitting squared. Rashba's pattern makes up 14% of the spins' squared length, with the same weights.", "Spins at the conduction edge: the band's two branches lie within 1 meV of each other. Near Γ they part by 2αk, with a linear coefficient α of 0.15 eV Å roughly along [1 0 1], 0.09 along [0 1 0], and next to nothing at right angles to both. The spins mix Rashba's pattern with a radial one. Their component along any one axis makes up at most 75% of their squared length, with each direction of k weighted by its splitting squared. Rashba's pattern makes up 20% of the spins' squared length, with the same weights."]}, "run_times": {"this_property": ["r²SCAN single point, 2 runs (11 atoms): 17 s (30 k-points) and 40 s (120 k-points) on 4 vCPUs (Intel Xeon).", "r²SCAN single point with band energies, 4 runs (11 atoms, 30 k-points): from 15 s (bands at 10 k-points) to 62 s (bands at 73 k-points) on 4 vCPUs, summing to 2.0 min.", "r²SCAN+SOC single point with band energies (11 atoms, 30 k-points, with a search for the band edges over many further k-points): 1.8 min on 16 vCPUs (Intel Xeon).", "Together these used 41 vCPU-minutes."]}}